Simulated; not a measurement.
{"formula": "Rb2K2ZnAs2", "space_group": "R-3m", "property": "refractive index and optical absorption", "method": {"name": "r²SCAN+rVV10 by independent particles, moved to HSE06's gap, without excitons, local fields, phonons or spin–orbit coupling", "program": "dft", "known_error": "In our tests on 54 crystals with direct gaps over 1.2 eV, it missed the refractive index measured below the gap by 3% on average, while Abbe numbers were about a quarter too high, and absorption near the edge was often only half the measured."}, "notes": ["The onsets share the error of HSE06's gap. In our tests on 150 semiconductors to which it gave 1 to 4 eV, HSE06 missed the measured gap by 0.3 eV on average, and was up to about 1 eV too narrow in ionic ones."], "caution": "Some of these results are doubtful; see the notes after them.", "values": {"refractive_index_at_long_wavelengths": 2.26, "electronic_permittivity": 5.12, "refractive_index_at_589_nm": 2.71, "refractive_index_at_589_nm_by_polarisation": {"across c": 2.46, "along c": 3.15}, "birefringence_at_long_wavelengths": 0.45, "birefringence_at_589_nm": 0.691, "abbe_number": null, "onset_of_direct_absorption_at_1_per_μm_eV": 2.15, "onset_above_band_gap_eV": 0.78, "onset_of_direct_absorption_at_10_per_μm_eV": 2.73, "direct_absorption_at_589_nm_per_μm": 0.57, "efficiency_of_an_ideal_solar_cell_0.5_μm_thick_by_direct_absorption_percent": 13.9}, "structure": {"cell": {"a": 5.863, "c": 26.546}, "sites": [["Rb", "6c", 0, 0, 0.381], ["K", "6c", 0, 0, 0.2087], ["Zn", "3a", 0, 0, 0], ["As", "6c", 0, 0, 0.086]], "relaxed_in": "r²SCAN+rVV10", "starting_structure": "a calculated one, made by putting other elements into a structure from the Materials Project or the Crystallography Open Database and relaxing it with the learned potential PET-OMat"}, "ground_state": {"method": "r²SCAN+rVV10", "program": "dft", "energy_above_hull_meV_per_atom": 6, "magnetic_order": "none"}, "notes_on_the_results": {"notes": ["Every transition is moved up by 0.33 eV, which makes the least direct gap 1.51 eV, as in HSE06. The band gap in HSE06 is 1.37 eV, and without phonons nothing is absorbed between the two.", "The transition across r²SCAN+rVV10's least direct gap, at Γ, is forbidden or nearly so: its Kane energy 2|p|²/m is under 0.01 eV. The first transition at that point whose mean Kane energy is 1 eV or more lies 0.63 eV higher.", "Direct absorption that is under 1 per μm, but can still matter in a thick piece, begins at the least direct gap of 1.51 eV.", "Some polarisation reaches 1 per μm at 2.13 eV, and at 2.33 eV all of them do, a spread of 0.20 eV. By axis, it is first reached at 2.13 eV across c and 2.33 eV along c.", "Up to 9 eV, the mean ε₂, smoothed by 0.1 eV, has peaks of 9.2 at 3.2 eV, 5.1 at 4.7 eV and 4.9 at 6.1 eV.", "Light of 589 nm lies above the direct gap, so the index there is the real part of a complex one, which we haven't tested and which can change fast with the wavelength. The mean index rises by 0.4679 from 656 to 486 nm, for an Abbe number of 3.7, which doesn't count, since the crystal absorbs at or near those wavelengths.", "Sunlight (AM1.5G) offers 34.2 mA/cm² above the band gap of 1.37 eV, of which a film 500 nm thick on a mirror, with no reflection at its front, absorbs 14.5 by direct transitions. With only the radiative loss of a perfect absorber with that gap, a film's efficiency would be 13.9%.", "The remaining notes are on the crystal's structure and ground state.", "At its size, the gap in r²SCAN+rVV10 is typically 20 to 40% too narrow, by our tests, and can be under half the real one."]}, "run_times": {"this_property": ["HSE06 single point with band energies (7 atoms, 64 k-points, bands at 2 k-points): 21 s on 16 vCPUs (Intel Xeon).", "r²SCAN+rVV10 single point with independent-particle optics (7 atoms, 108 k-points, 84 bands, k·p interpolation between the k-points): 45 s on 4 vCPUs (Intel Xeon).", "r²SCAN+rVV10 single point with independent-particle optics (7 atoms, 108 k-points, 1 k-point for the optics, 13 empty bands): 22 s on 4 vCPUs (Intel Xeon).", "Together these used 10 vCPU-minutes."]}}